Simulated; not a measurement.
{"molecule": "SiCl2(OH)", "what": "The cross section and rate for the ionisation of dichloro(hydroxo)silicon by electrons, with its polarisability, in the gas", "formula": "HCl2OSi", "ligands": {"OH": "hydroxo"}, "about": "Each species is calculated as one molecule in vacuum, in its lowest form found. Molecules are chosen to fill series, and some have never been made.", "series": ["The ions of MCl2(OH), in the gas", "The ions of Si(OH)X2, in the gas", "The ions of SiCl2X, in the gas", "The ions of SiClₙ(OH), in the gas", "The ions of SiCl₃₋ₙ(OH)ₙ, in the gas", "The ions of SiCl2(OH)ₙ, in the gas"], "method": {"structure": "The lowest form found of the neutral, a doublet, from starts that the learned potential OrbMol-v2 proposed. It was relaxed in ωB97X-D3(BJ), in PySCF.", "cross_section": "The binary-encounter-Bethe (BEB) model of Kim and Rudd (Phys. Rev. A 50, 3954), a formula with no fitted constant, on the binding and kinetic energies of Hartree–Fock orbitals from PySCF 2.15.1. Those are in def2-TZVP. The level with the largest share (94%) of the orbital that ωB97X-D3(BJ)'s ion lacks is moved to ωB97M-V's vertical ionisation energy, as is any that lies above that, and the others keep Hartree–Fock's energies, which are often too deep. The rates depend strongly on those levels, so they're rougher than the peak. It's the total over all the ions that a collision gives, but leaves out excitation followed by autoionisation. Orbitals of like energies are listed together. Atoms beyond Ne have that basis uncontracted, and SBKJC core potentials, after Huo and Kim (Chem. Phys. Lett. 319, 576). Ionisation from those cores is left out.", "on_G₀W₀'s_levels": "The same sum, on ωB97X-D3(BJ)'s orbitals in that basis, with their binding energies from PySCF's G₀W₀ (density-fitted, by analytic continuation), and with no level moved. Each estimates a band of the photoelectron spectrum, without spin–orbit coupling, though beyond about 20 eV a real band often breaks up into satellites. Levels that DFT puts deeper than 40 eV only keep DFT's energies, and are marked so. A level's make-up is Löwdin's, in the free atoms' orbitals. Each spin has levels of its own, which only roughly stand for the ion's multiplets.", "dipole_and_polarisability": "ωB97M-V without its VV10 term, in PySCF, with all electrons in x2c-TZVPPall and diffuse functions. The polarisability is the electronic part alone, from the dipole in small static fields."}, "checks_against_measurements": ["On 13 measured peak cross sections of main-group molecules (etchants, CO2 and halides of Si, Ga, Ge and Sn), BEB on Hartree–Fock's levels is off by a mean of 1.54 Å² (20.6%), and it misses the limits that were set beforehand (20% in values, 50% in their differences, and 85% of those with the right sign). Its mean signed error is -9.8%, and its largest is 3.71 Å². Its differences between related molecules are 38% off, and 10 of the 11 that are clearly not zero have the right sign. On those 13, BEB on G₀W₀'s levels is off by 22.7%, and misses the limits too. On 7 more (alcohols, oxides of nitrogen and C2H2), which are too few to judge, the two are off by 12.5% and 20.6%, or 16.1% and 19.5% with a rough value for SiMe4.", "The rates, and the cross sections away from the peak, aren't checked.", "On 240 measured photoelectron bands up to 20 eV, of 50 small closed-shell molecules with no metal (matched in order), G₀W₀ is off by a mean of 0.24 eV (1.6%) and at most 1.0 eV, which passes the limit of 3% that was set beforehand. On 58 measured first bands of closed shells, many with heavy atoms, G₀W₀ is off by a mean of 0.15 eV (1.3%) and at most 0.5 eV, which passes the limit of 3% that was set beforehand. Radicals' aren't checked.", "On 16 measured polarisabilities (of hydrides, halides, three metallocenes and OsO4), ωB97M-V is off by a mean of 0.31 Å³ (3.6%), which passes the limit of 6% that was set beforehand, as do its trends. It had no case like this one, so this counts as unchecked."], "vertical_ionisation_energy_eV": {"ωB97M-V": 8.75, "PBE0-D3(BJ)": 8.94, "r²SCAN-D4": 8.91, "B2GP-PLYP-D3(BJ)": 8.86, "CCSD(T)": 8.86}, "Hartree–Fock_orbitals_[binding_eV,kinetic_eV,electrons]": [[10.0, 23.6, 1, "moved to the ionisation energy"], [12.7, 24.8, 2], [13.0, 24.2, 2], [13.4, 27.6, 2], [13.6, 23.9, 1], [14.0, 25.7, 1], [14.5, 30.5, 1], [15.0, 31.7, 1], [15.2, 49.4, 1], [15.9, 37.8, 1], [16.0, 44.5, 1], [16.4, 42.7, 1], [17.5, 35.2, 1], [18.1, 33.3, 1], [21.0, 42.0, 2], [29.9, 14.8, 2], [30.6, 14.0, 2], [37.5, 70.6, 2], [560.3, 794.4, 2]], "BEB_cross_section_Å²": {"10 eV": 0.138, "12 eV": 0.355, "15 eV": 1.19, "20 eV": 3.54, "30 eV": 6.9, "50 eV": 9.71, "70 eV": 10.3, "100 eV": 10.0, "200 eV": 7.94, "500 eV": 4.63, "1000 eV": 2.8}, "its_peak": {"eV": 74, "Å²": 10.3}, "BEB_rate_coefficient_for_Maxwellian_electrons_m³_per_s": {"kT = 2 eV": {"value": 2.4e-16, "with_the_methods'_highest_and_lowest_ionisation_energies": [2.2e-16, 2.4e-16]}, "kT = 3 eV": {"value": 1.9e-15, "with_the_methods'_highest_and_lowest_ionisation_energies": [1.8e-15, 1.9e-15]}, "kT = 5 eV": {"value": 1.3e-14, "with_the_methods'_highest_and_lowest_ionisation_energies": [1.2e-14, 1.3e-14]}, "kT = 10 eV": {"value": 6.9e-14, "with_the_methods'_highest_and_lowest_ionisation_energies": [6.8e-14, 6.9e-14]}}, "on_G₀W₀'s_levels": {"G₀W₀_levels_[binding_eV,kinetic_eV,electrons,make-up]": [[9.2, 25.1, 1, "31% Si 3p, 28% Cl 3p"], [12.2, 25.8, 3, "96% Cl 3p"], [12.4, 26.7, 1, "93% Cl 3p"], [12.6, 33.7, 2, "71% Cl 3p, 24% O 2p"], [13.0, 27.6, 2, "83% Cl 3p"], [13.7, 36.7, 1, "57% Cl 3p, 33% O 2p"], [13.9, 38.7, 1, "53% Cl 3p, 37% O 2p"], [13.9, 40.9, 1, "55% O 2p, 28% Cl 3p"], [14.5, 38.9, 1, "51% O 2p, 27% Cl 3p"], [14.9, 35.5, 2, "47% Cl 3p, 35% O 2p"], [16.3, 30.9, 1, "46% Cl 3p, 22% O 2p"], [16.7, 31.4, 1, "41% Cl 3p, 24% O 2p"], [19.5, 40.9, 2, "58% O 2p"], [25.4, 15.0, 2, "86% Cl 3s"], [26.0, 14.3, 2, "79% Cl 3s"], [32.3, 70.7, 2, "72% O 2s"], [523.9, 793.8, 2, "100% O 1s", "DFT's"]], "BEB_cross_section_Å²": {"10 eV": 0.0801, "12 eV": 0.272, "15 eV": 1.47, "20 eV": 4.14, "30 eV": 7.84, "50 eV": 10.9, "70 eV": 11.4, "100 eV": 11.1, "200 eV": 8.69, "500 eV": 5.04, "1000 eV": 3.04}, "its_peak": {"eV": 72, "Å²": 11.5}, "BEB_rate_coefficient_for_Maxwellian_electrons_m³_per_s": {"kT = 2 eV": 2.4e-16, "kT = 3 eV": 2.1e-15, "kT = 5 eV": 1.4e-14, "kT = 10 eV": 7.8e-14}, "agreement": "Its first level, at 9.15 eV, is 5% above ωB97M-V's vertical ionisation energy. Its peak is 11% above that on Hartree–Fock's levels, and its rate at kT = 3 eV is 11% above theirs."}, "in_ωB97M-V": {"dipole_moment_D": 1.83, "mean_polarisability_Å³": 8.99}, "atoms_in_ωB97X-D3(BJ)_Å": "Si 0.000 0.000 0.000; Cl -1.277 -1.553 0.348; Cl 0.912 0.566 1.755; O -0.914 1.230 -0.574; H -0.538 2.115 -0.547", "run_times": ["ωB97X-D3(BJ) relaxations of a neutral species, with its vibrations, and its single points in four functionals and with spin–orbit coupling, and its ions at that structure, its Hartree–Fock orbitals and its dipole in small fields, in PySCF (5 atoms): 239 s on 4 vCPUs (AMD EPYC).", "ωB97X-D3(BJ) single points of a neutral and its cation, with the neutral's Hartree–Fock orbitals and G0W0 levels, in PySCF (5 atoms): 31 s on 4 vCPUs (AMD EPYC)."]}